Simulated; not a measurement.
{"formula": "Sc7CBr12", "space_group": "R3", "property": "orbital make-up of the electronic states", "method": {"name": "r²SCAN+rVV10, with Löwdin's projections of the states", "program": "our DFT code", "known_error": "In our tests on 61 crystals, our DFT code and VASP agreed within 0.05 eV on a centre and 1 point on a share nine times in ten, but another choice of orbitals often changes a share by 10 to 60% of itself, and typically moves a centre by 0.1 eV, or by 0.3 for an early metal's d and 0.7 for a metal's p."}, "notes": ["Our DFT code projects the states on free atoms' orbitals, made orthogonal by Löwdin's method, and our own script averages over energy, so counts and shares are approximate.", "A shell's centre is the mean energy of the middle 80% of its filled states, over all its element's atoms, and its marks are the means around their 10% and 90% points. Its count includes its share of the bonds, so a formally empty shell has one too.", "Energies are from the valence-band top, and states are counted down to −17 eV. A shell may have gaps between its marks, so its centre is a mean and needn't be a level. Weight in a distant band can pull a mark far out, and the centre too.", "The shares of the highest filled and the lowest empty state are means over any states that are degenerate with them. Those within 0.3 eV can differ, since a flatter band nearby can outweigh that state.", "The rest of the states lies in shells that aren't named, such as most elements' outer s, or in no orbital, as between the atoms. Most metals' empty p shells aren't projected on, so their neighbours' counts and shares take in part of that weight.", "The d shell of Sc is wide enough to take in part of the neighbours' states, so its weight in the filled states can be too high.", "These states are calculated without spin–orbit coupling, which would split Br 4p.", "The remaining notes are on the crystal's structure and ground state.", "r²SCAN+rVV10 can choose the wrong magnetic order, or give one to a crystal that really has none."], "caution": "The crystal's structure or ground state is in some doubt; see the notes after the results.", "structure": {"cell": {"a": 13.612, "c": 9.176}, "sites": [["Sc", "3a", 0, 0, 0], ["Sc", "9b", 0.0425, 0.8914, 0.3304], ["Sc", "9b", 0.1562, 0.0442, 0.6136], ["C", "3a", 0, 0, 0.4794], ["Br", "9b", 0.0239, 0.4384, 0.1393], ["Br", "9b", 0.0506, 0.8741, 0.8114], ["Br", "9b", 0.102, 0.7444, 0.1444], ["Br", "9b", 0.1892, 0.0542, 0.1426]], "relaxed_in": "r²SCAN+rVV10", "starting_structure": "a calculated one from the Materials Project"}, "values": {"filled_shells": {"Sc 3d": {"electrons_per_atom": 1.8, "centre_eV": -3.1, "lower_mark_eV": -7.0, "upper_mark_eV": -0.2}, "C 2p": {"electrons_per_atom": 3.5, "centre_eV": -3.08, "lower_mark_eV": -3.9, "upper_mark_eV": -3.0}, "Br 4p": {"electrons_per_atom": 5.4, "centre_eV": -5.09, "lower_mark_eV": -6.4, "upper_mark_eV": -3.7}}, "shares_within_0.3_eV_of_the_valence_band_top_percent": {"Sc 3d": 92, "Br 4p": 4, "the rest": 4}, "shares_within_0.3_eV_of_the_conduction_band_bottom_percent": {"Sc 3d": 90, "Br 4p": 6, "the rest": 4}, "shares_of_the_highest_filled_state_percent": {"Sc 3d": 93, "Br 4p": 4, "the rest": 3}, "shares_of_the_lowest_empty_state_percent": {"Sc 3d": 92, "Br 4p": 4, "the rest": 4}}, "ground_state": {"method": "r²SCAN+rVV10", "program": "our DFT code", "energy_above_hull_meV_per_atom": 0, "magnetic_order": "antiferromagnetic", "kind_of_order_is_decided_in_this_method": false}, "notes_on_the_results": {"notes": ["The remaining notes are on the crystal's structure and ground state.", "The magnetic order is undecided, since the lowest states are too close to rank with confidence.", "In its magnetic order, a distortion shifts atoms by up to 0.02 Å, which is averaged out in the structure that is given.", "In r²SCAN+rVV10, a gap as narrow as this crystal's is often half the real one, or less."]}, "run_times": {"this_property": ["Our DFT code, r²SCAN+rVV10 single point with density of states (80 atoms, 36 k-points, 112-point k-mesh for the density of states, spin-polarised): 61 min on 32 vCPUs (AMD EPYC)."]}}